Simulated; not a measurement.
{"formula": "Rb12O5F2", "space_group": "C2/m", "property": "effective masses", "method": {"name": "r²SCAN+rVV10 without spin–orbit coupling or phonons, as the bare bands' conductivity masses, averaged over each edge's carriers at 300 K", "program": "The DFT code and BoltzTraP2 26.3.1"}, "notes": ["A carrier's mass is the harmonic mean over directions.", "The distance to the next band is the least at one k-point, among the states within 0.1 eV of the edge.", "Values are capped at 50 mₑ. A heavier mass is only rough, and the interpolation's noise can make it far too light.", "Coordinates of k are in the reciprocal axes of the conventional cell.", "The remaining notes are on the crystal's structure and ground state.", "The gap in r²SCAN+rVV10 is typically 20 to 30% too narrow, by our tests."], "caution": "Some of these results are doubtful; see the notes after them.", "structure": {"cell": {"a": 15.714, "b": 7.074, "c": 9.089, "beta": 106.2}, "sites": [["Rb", "4i", 0.0508, 0, 0.2984], ["Rb", "4i", 0.5002, 0, 0.7182], ["Rb", "8j", 0.1555, 0.253, 0.059], ["Rb", "8j", 0.181, 0.2625, 0.6095], ["O", "2a", 0, 0, 0], ["O", "4i", 0.3019, 0, 0.1497], ["O", "4i", 0.3207, 0, 0.6566], ["F", "4h", 0, 0.2318, 0.5]], "relaxed_in": "r²SCAN+rVV10", "starting_structure": "a calculated one from the Alexandria database"}, "values": {"electron_mass_mₑ": 0.41, "electron_masses_by_direction_mₑ": {"along b": 0.4, "at 2° from c": 0.41, "at 2° from the normal to the bc plane": 0.44}, "electron_density_of_states_mass_mₑ": 0.41, "effective_density_of_conduction_states_at_300_K_per_cm3": 6.5e+18, "conduction_bottom_at": "Γ", "distance_to_the_next_conduction_band_eV": 1.27, "hole_mass_mₑ": 7.3, "hole_masses_by_direction_mₑ": {"along b": 4.8, "at 3° from a": 5.4, "at 3° from the normal to the ab plane": "over 50"}, "hole_density_of_states_mass_mₑ": 8.0, "effective_density_of_valence_states_at_300_K_per_cm3": 5.7e+20, "valence_top_at": "zone-boundary point k = (1, 0, 0)", "distance_to_the_next_valence_band_eV": 0.01}, "ground_state": {"method": "r²SCAN+rVV10", "program": "dft", "energy_above_hull_meV_per_atom": 54, "magnetic_order": "none"}, "notes_on_the_results": {"notes": ["Holes, whose edge lies at the zone-boundary point k = (1, 0, 0): 4.81 mₑ along b, 5.42 at 3° from a and 62 at 3° from the normal to the ab plane, with a harmonic mean of 7.34. Their density-of-states mass, with all bands and valleys, is 8.04 mₑ. At the edge's own wavevector, the next band lies 0.07 eV lower. Among the states within 0.1 eV of the edge, that vertical distance falls to about 0.01 eV.", "The gap of these bands, 1.23 eV, is well under HSE06's with spin–orbit coupling, 2.15, so their edges may be other states than the real ones, or have other shapes."], "on_the_method": {"known_error": "We have no test on bands as narrow as its holes', whose masses depend strongly on the functional, and whose real carriers often hop as small polarons."}}, "run_times": {"this_property": ["r²SCAN+rVV10 single point with band energies, 5 runs (19 atoms, 30 k-points): from 12 s (bands at 36 k-points) to 44 s (bands at 320 k-points) on 16 vCPUs (Intel Xeon), summing to 2.6 min.", "BoltzTraP2, band interpolation and Boltzmann transport (19 atoms, 12 bands, 303 irreducible k-points): 4 s on 4 vCPUs (AMD EPYC).", "Together these used 42 vCPU-minutes."]}}